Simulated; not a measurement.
{"material": "HfO2 with La on 12.5% of the cation sites, Si on 6.25% of the cation sites and compensating vacancies on 3.12% of the O sites, stress-free", "wanted": "its permittivity, stiffness and piezoelectric constants", "series": ["Fluorite oxides with 4 La on cation sites, 2 Si on cation sites and 2 anion vacancies, in a cell of 32 formula units, stress-free: the host changes", "HfO2 with 4 X on cation sites, 2 Si on cation sites and 2 anion vacancies, in a cell of 32 formula units, stress-free: the element X changes", "HfO2 with 2n La on cation sites, n Si on cation sites and n anion vacancies, in a cell of 32 formula units, stress-free: the number n changes", "HfO2 with 4 La on cation sites, 2 X on cation sites and 2 anion vacancies, in a cell of 32 formula units, stress-free: the element X changes"], "method": "Plane-wave PAW DFT in our DFT code, at 0 K, in a neutral periodic cell of 32 formula units, Hf26La4Si2O62, with a smooth cutoff centred at 570 eV (510 in HSE06). Structures were searched with the learned potential PET-MAD, and relaxed on the forces of r²SCAN+rVV10. The cations are in one fixed quasi-random arrangement. Vacancies and guest anions are on the lowest sites that a search of each stress-free phase found. The search for the tetragonal phase leans against forms in which Hf and Zr lose their eighth bond, so such a form can lie lower. The cell's edges are relaxed and its angles held, but for the monoclinic one. Values in r²SCAN, PBEsol, LDA and HSE06 are each relaxed again in that functional, on its own lattice. Gaps are between the last filled and the first empty level on four k-points that include Γ, after a search for lower electronic states. Optical permittivities and Born charges are by perturbation theory, on k-points that our DFT code refines. The ions' harmonic response, the stiffness and the Berry phases are by finite differences on the k-point (¼, ¼, ¼), and in HSE06 on those four points.", "definitions": "Permittivities are relative and at fixed strain, stiffnesses are at fixed field, and piezoelectric constants are the proper ones. All are those of one domain, with no part from moving walls, hopping defects or a change of phase. Axes 1, 2 and 3 are x, y and z, which lie along or near each cell's a, b and c. In the polar phase a is the long axis, and c points along the polarisation as counted from the fluorite structure. The tetragonal phase has a cell like the fluorite's, and its fourfold axis is that of its largest shift, which is usually a. d33f is along c, with the plane across it clamped. A mean is a third of the trace. The effective polar frequency is that at which one vibration with all the Born charges' strength would give the ions' part of the permittivity. The shifts are means along axis 3, for a field or a strain along it, and linearity is tested only there. Coordinations are Hoppe's effective ones.", "known_errors": ["Mean errors of r²SCAN+rVV10 against measurements at room temperature, with marks that were set beforehand: monoclinic and polar fluorites' static permittivity, 17% on 4 values (mark 25%); bulk yttria-stabilised zirconia's static permittivity, 21% on 4 values (mark 20%) and 44% on 1 change with doping, which misses; doped tetragonal and cubic films' static permittivity, 41% on 6 values (mark 25%), which misses; yttria-stabilised zirconia's optical permittivity, 9% on 1 value (mark 10%).", "For HfO2 and its alloys alone, the sizes were off by these amounts: static permittivity −31 to +145% (8 values).", "For ZrO2 and its alloys alone, the sizes were off by these amounts: static permittivity −11 to +27% (6 values); optical permittivity +9% (1 value).", "Laboratories differ by up to about half on these permittivities. Stiffnesses, piezoelectric constants, strained films and uncompensated vacancies weren't checked against measurements.", "Against denser k-meshes, in one or two doped cells, the semilocal permittivities, stiffnesses and e33 moved by 0.2% at most, and the shears' e by under 2%, but the one k-point splits tetragonal HfO2's two equal principal values by up to 6%.", "In 16 polar cells VASP, along our DFT code's patterns of shifts, differed on average by 2.9% in the ions' part of ε33, 3.7% in e33 and 0.6% in C33.", "In 3 doped hafnias, the standard deviation between two or three quasi-random arrangements was 0 to 2% in the monoclinic phase's mean static permittivity, 1 to 5% in the polar one's, 18 to 39% in the tetragonal one's and 7 to 43% in e33.", "In 5 doped zirconias, the standard deviation between two or three quasi-random arrangements was 0 to 1% in the monoclinic phase's mean static permittivity, 1 to 10% in the polar one's, 2 to 7% in the tetragonal one's and 3 to 32% in e33."], "doubts": ["Some of these results are doubtful; see the notes after them."], "phases": {"polar orthorhombic (Pca2₁)": {"mean_static_permittivity": {"r²SCAN+rVV10": 23.8, "r²SCAN": 24.2, "PBEsol": 24.8, "LDA": 24.4, "HSE06": 23.2}, "static_permittivity_11_22_33": {"r²SCAN+rVV10": [22.0, 25.3, 24.3], "r²SCAN": [22.0, 25.9, 24.9], "PBEsol": [23.0, 26.7, 24.8], "LDA": [22.2, 26.3, 24.7], "HSE06": [21.2, 24.7, 23.8]}, "mean_optical_permittivity": {"r²SCAN+rVV10": 4.56, "r²SCAN": 4.53, "PBEsol": 4.95, "LDA": 4.97, "HSE06": 4.25}, "e33_C_per_m2": {"r²SCAN+rVV10": -0.65, "r²SCAN": -0.61, "PBEsol": -0.53, "LDA": -0.51, "HSE06": -0.65}, "e31_C_per_m2": {"r²SCAN+rVV10": -0.46, "r²SCAN": -0.95, "PBEsol": -0.36, "LDA": 0.25, "HSE06": -1.0}, "e32_C_per_m2": {"r²SCAN+rVV10": -0.36, "r²SCAN": -0.43, "PBEsol": -0.41, "LDA": -0.26, "HSE06": -0.44}, "e15_C_per_m2": {"r²SCAN+rVV10": 0.55, "r²SCAN": 0.37, "PBEsol": 0.51, "LDA": 0.58, "HSE06": 0.38}, "e24_C_per_m2": {"r²SCAN+rVV10": 1.38, "r²SCAN": 1.28, "PBEsol": 1.35, "LDA": 1.58, "HSE06": 1.18}, "d33_pm_per_V": {"r²SCAN+rVV10": -2.2, "r²SCAN": -1.5, "PBEsol": -1.5, "LDA": -2.3, "HSE06": -1.7}, "d31_pm_per_V": {"r²SCAN+rVV10": -0.3, "r²SCAN": -3.3, "PBEsol": 0.4, "LDA": 4.9, "HSE06": -3.5}, "d32_pm_per_V": {"r²SCAN+rVV10": 0.0, "r²SCAN": 0.6, "PBEsol": -0.9, "LDA": -1.8, "HSE06": 0.7}, "d15_pm_per_V": {"r²SCAN+rVV10": 15.1, "r²SCAN": 9.8, "PBEsol": 15.6, "LDA": 14.8, "HSE06": 10.7}, "d24_pm_per_V": {"r²SCAN+rVV10": 41.0, "r²SCAN": 34.4, "PBEsol": 42.8, "LDA": 57.4, "HSE06": 30.4}, "d33f_pm_per_V": {"r²SCAN+rVV10": -2.28, "r²SCAN": -2.18, "PBEsol": -1.8, "LDA": -1.65, "HSE06": -2.35}, "C11_C22_C33_GPa": {"r²SCAN+rVV10": [300, 345, 332], "r²SCAN": [285, 342, 328], "PBEsol": [289, 332, 319], "LDA": [304, 351, 338], "HSE06": [284, 346, 330]}, "C23_C13_C12_GPa": {"r²SCAN+rVV10": [132, 102, 137], "r²SCAN": [128, 93, 131], "PBEsol": [127, 100, 133], "LDA": [136, 111, 141], "HSE06": [127, 89, 129]}, "C44_C55_C66_GPa": {"r²SCAN+rVV10": [45, 47, 87], "r²SCAN": [47, 47, 86], "PBEsol": [43, 46, 81], "LDA": [42, 50, 80], "HSE06": [49, 46, 88]}, "Hill_bulk_and_shear_moduli_GPa": {"r²SCAN+rVV10": [189, 68], "r²SCAN": [182, 69], "PBEsol": [182, 65], "LDA": [193, 66], "HSE06": [180, 71]}, "gap_eV": {"r²SCAN+rVV10": 4.62, "r²SCAN": 4.66, "PBEsol": 4.09, "LDA": 4.05, "HSE06": 5.82}, "lattice_constants_A": {"r²SCAN+rVV10": [5.26, 5.105, 5.125], "r²SCAN": [5.28, 5.116, 5.142], "PBEsol": [5.253, 5.104, 5.121], "LDA": [5.199, 5.065, 5.076], "HSE06": [5.279, 5.118, 5.143]}, "what_explains_them_in_r²SCAN+rVV10": {"volume_per_cation_site_A3": 34.4, "density_g_per_cm3": 9.42, "by_element": {"La": {"coordination": 6.8, "bond_A": 2.413, "bader_charge_e": 2.16, "mean_born_charge_e": 4.28, "shift_against_O_pm_per_MV_per_cm": 1.28, "shift_against_O_pm_per_percent_of_strain": -1.23}, "Hf": {"coordination": 6.3, "bond_A": 2.118, "bader_charge_e": 2.72, "mean_born_charge_e": 5.15, "shift_against_O_pm_per_MV_per_cm": 0.88, "shift_against_O_pm_per_percent_of_strain": -0.47}, "Si": {"coordination": 4.4, "bond_A": 1.703, "bader_charge_e": 3.3, "mean_born_charge_e": 3.84, "shift_against_O_pm_per_MV_per_cm": 0.55, "shift_against_O_pm_per_percent_of_strain": -1.06}, "O": {"coordination": 2.9, "bond_A": 2.071, "bader_charge_e": -1.39, "mean_born_charge_e": -2.56}}, "largest_shear_stress_that_the_held_shape_leaves_GPa": 1.6, "anions'_mean_polar_shift_A": 0.241, "vacancies'_and_guest_anions'_sites": [{"what": "anion vacancy", "bonded_sites": ["Hf", "Si", "Si"], "nearest_dopant_A": 2.0, "nearest_vacancy_A": 5.2}, {"what": "anion vacancy", "bonded_sites": ["Hf", "Hf", "Hf", "La"], "nearest_dopant_A": 2.2, "nearest_vacancy_A": 5.2}], "effective_polar_frequency_per_cm": 277, "ions'_part_of_the_permittivity_33": {"linear": 19.8, "between fields of ±1 MV/cm": 20.0}, "with_the_ions_clamped": {"e33_C_per_m2": 0.47, "C33_GPa": 416}, "ions'_part_of_e33_C_per_m2": {"linear": -1.12, "between strains of ±0.5%": -1.11}}}, "tetragonal (P4₂/nmc)": {"mean_static_permittivity": {"r²SCAN+rVV10": 25.3, "r²SCAN": 26.6, "PBEsol": 26.3, "LDA": 24.5, "HSE06": 25.3}, "static_permittivity's_principal_values": {"r²SCAN+rVV10": [23.2, 25.6, 27.2], "r²SCAN": [23.9, 27.7, 28.2], "PBEsol": [24.2, 26.4, 28.4], "LDA": [22.5, 24.2, 26.8], "HSE06": [22.6, 26.6, 26.9]}, "mean_optical_permittivity": {"r²SCAN+rVV10": 4.55, "r²SCAN": 4.52, "PBEsol": 4.93, "LDA": 4.95, "HSE06": 4.24}, "Hill_bulk_and_shear_moduli_GPa": {"r²SCAN+rVV10": [190, 56]}, "gap_eV": {"r²SCAN+rVV10": 4.57, "r²SCAN": 4.67, "PBEsol": 4.05, "LDA": 3.99, "HSE06": 5.88}, "lattice_constants_A": {"r²SCAN+rVV10": [5.169, 5.176, 5.122], "r²SCAN": [5.186, 5.193, 5.136], "PBEsol": [5.162, 5.171, 5.118], "LDA": [5.116, 5.124, 5.075], "HSE06": [5.185, 5.192, 5.136]}, "share_of_Hf_and_Zr_with_eight_bonds_of_those_that_vacancies_allow": {"r²SCAN+rVV10": 0.46, "r²SCAN": 0.46, "PBEsol": 0.41, "LDA": 0.41, "HSE06": 0.46}, "what_explains_them_in_r²SCAN+rVV10": {"volume_per_cation_site_A3": 34.26, "density_g_per_cm3": 9.46, "by_element": {"La": {"coordination": 7.6, "bond_A": 2.431, "bader_charge_e": 2.15, "mean_born_charge_e": 4.22, "shift_against_O_pm_per_MV_per_cm": 0.83}, "Hf": {"coordination": 6.6, "bond_A": 2.139, "bader_charge_e": 2.73, "mean_born_charge_e": 5.16, "shift_against_O_pm_per_MV_per_cm": 0.97}, "Si": {"coordination": 4.1, "bond_A": 1.657, "bader_charge_e": 3.32, "mean_born_charge_e": 3.6, "shift_against_O_pm_per_MV_per_cm": 0.63}, "O": {"coordination": 3.1, "bond_A": 2.094, "bader_charge_e": -1.39, "mean_born_charge_e": -2.55}}, "largest_shear_stress_that_the_held_shape_leaves_GPa": 1.0, "anions'_mean_tetragonal_shift_along_a_b_c_A": [0.14, 0.19, 0.01], "vacancies'_and_guest_anions'_sites": [{"what": "anion vacancy", "bonded_sites": ["Hf", "Hf", "Hf", "Si"], "nearest_dopant_A": 2.1, "nearest_vacancy_A": 6.3}, {"what": "anion vacancy", "bonded_sites": ["Hf", "Hf", "Hf", "Hf"], "nearest_dopant_A": 4.2, "nearest_vacancy_A": 6.3}], "effective_polar_frequency_per_cm": 264, "ions'_part_of_the_permittivity_33": {"linear": 22.5, "between fields of ±1 MV/cm": 22.6}}}, "monoclinic (P2₁/c)": {"mean_static_permittivity": {"r²SCAN+rVV10": 17.9, "r²SCAN": 18.0, "PBEsol": 18.5, "LDA": 17.7, "HSE06": 17.3}, "static_permittivity's_principal_values": {"r²SCAN+rVV10": [15.9, 17.6, 20.2], "r²SCAN": [16.1, 17.6, 20.4], "PBEsol": [16.5, 18.2, 20.7], "LDA": [15.7, 17.4, 19.9], "HSE06": [15.6, 16.8, 19.5]}, "mean_optical_permittivity": {"r²SCAN+rVV10": 4.41, "r²SCAN": 4.37, "PBEsol": 4.77, "LDA": 4.8, "HSE06": 4.1}, "Hill_bulk_and_shear_moduli_GPa": {"r²SCAN+rVV10": [162, 75]}, "gap_eV": {"r²SCAN+rVV10": 4.28, "r²SCAN": 4.34, "PBEsol": 3.89, "LDA": 3.84, "HSE06": 5.47}, "lattice_constants_A": {"r²SCAN+rVV10": [5.35, 5.183, 5.176], "r²SCAN": [5.384, 5.206, 5.19], "PBEsol": [5.348, 5.188, 5.178], "LDA": [5.292, 5.137, 5.135], "HSE06": [5.39, 5.217, 5.191]}, "what_explains_them_in_r²SCAN+rVV10": {"angles_deg": [90.0, 90.0, 98.3], "volume_per_cation_site_A3": 35.5, "density_g_per_cm3": 9.127, "by_element": {"La": {"coordination": 6.4, "bond_A": 2.385, "bader_charge_e": 2.15, "mean_born_charge_e": 4.24, "shift_against_O_pm_per_MV_per_cm": 0.71}, "Hf": {"coordination": 6.3, "bond_A": 2.114, "bader_charge_e": 2.71, "mean_born_charge_e": 5.03, "shift_against_O_pm_per_MV_per_cm": 0.56}, "Si": {"coordination": 4.8, "bond_A": 1.736, "bader_charge_e": 3.3, "mean_born_charge_e": 4.13, "shift_against_O_pm_per_MV_per_cm": 0.65}, "O": {"coordination": 3.0, "bond_A": 2.08, "bader_charge_e": -1.38, "mean_born_charge_e": -2.52}}, "largest_shear_stress_that_the_held_shape_leaves_GPa": 3.3, "vacancies'_and_guest_anions'_sites": [{"what": "anion vacancy", "bonded_sites": ["Hf", "Hf", "Hf", "Si"], "nearest_dopant_A": 2.2, "nearest_vacancy_A": 5.6}, {"what": "anion vacancy", "bonded_sites": ["Hf", "Hf", "La"], "nearest_dopant_A": 2.2, "nearest_vacancy_A": 5.6}], "effective_polar_frequency_per_cm": 324, "ions'_part_of_the_permittivity_33": {"linear": 13.7, "between fields of ±1 MV/cm": 13.7}}}}, "changes": {"from": "HfO2, stress-free", "the polar phase's mean static permittivity": {"r²SCAN+rVV10": 2.9, "r²SCAN": 2.6, "PBEsol": 2.5, "LDA": 3.3, "HSE06": 2.4, "methods_agree_on_the_sign": "yes"}, "the polar phase's e33, in C/m²": {"r²SCAN+rVV10": 0.75, "r²SCAN": 0.66, "PBEsol": 0.81, "LDA": 0.96, "HSE06": 0.65, "methods_agree_on_the_sign": "yes"}, "the polar phase's d33 with its plane clamped, in pm/V": {"r²SCAN+rVV10": 1.14, "r²SCAN": 0.92, "PBEsol": 1.62, "LDA": 1.99, "HSE06": 0.76, "methods_agree_on_the_sign": "yes"}, "the tetragonal phase's mean static permittivity": {"r²SCAN+rVV10": -54.3, "r²SCAN": -95.5, "PBEsol": -59.1, "LDA": -31.7, "HSE06": -56.0, "methods_agree_on_the_sign": "yes"}, "the monoclinic phase's mean static permittivity": {"r²SCAN+rVV10": 0.6, "r²SCAN": 0.4, "PBEsol": 0.3, "LDA": 0.2, "HSE06": 0.3, "methods_agree_on_the_sign": "too close to tell"}}, "r²SCAN+rVV10_structure_of_the_polar_phase": {"cell_A": [[10.519, 0.0, 0.0], [0.0, 10.21, 0.0], [0.0, 0.0, 10.25]], "fractional_positions": {"La": "0.0021 0.9916 0.9875; 0.5083 0.5161 0.4988; 0.5043 0.2488 0.2485; 0.2540 0.5210 0.7545", "Hf": "0.9946 0.9975 0.5034; 0.9496 0.7117 0.7258; 0.0145 0.7568 0.2591; 0.9830 0.4878 0.0183; 0.9875 0.4904 0.4970; 0.0217 0.2595 0.7469; 0.0243 0.2546 0.2557; 0.7704 0.0031 0.7382; 0.7727 0.9898 0.2483; 0.7374 0.7600 0.0092; 0.7369 0.7723 0.4984; 0.7676 0.4878 0.2544; 0.7309 0.2512 0.0033; 0.7388 0.2557 0.4964; 0.4690 0.9910 0.9886; 0.4962 0.9929 0.5019; 0.5169 0.7634 0.2423; 0.4899 0.4951 0.0008; 0.5160 0.2646 0.7499; 0.2673 0.0122 0.7315; 0.2701 0.9870 0.2593; 0.2241 0.7511 0.0097; 0.2295 0.7629 0.5055; 0.2606 0.4984 0.2504; 0.2379 0.2665 0.0061; 0.2438 0.2678 0.5014", "Si": "0.7713 0.4298 0.7645; 0.5089 0.7620 0.7439", "O": "0.8406 0.8455 0.8599; 0.8893 0.8665 0.6196; 0.8713 0.8583 0.3753; 0.8783 0.8416 0.1272; 0.8320 0.5744 0.8118; 0.8480 0.6227 0.5645; 0.9287 0.5876 0.3221; 0.8207 0.5926 0.0758; 0.8608 0.3394 0.8724; 0.8870 0.3778 0.6425; 0.8784 0.3514 0.3837; 0.8859 0.3558 0.1320; 0.9369 0.0891 0.7983; 0.8360 0.1048 0.5713; 0.9444 0.0868 0.3222; 0.8203 0.0967 0.0805; 0.5819 0.8529 0.8585; 0.6535 0.9279 0.6031; 0.6203 0.8855 0.3674; 0.6356 0.8991 0.1143; 0.6006 0.6924 0.6337; 0.6718 0.6473 0.3444; 0.5780 0.6585 0.0732; 0.6325 0.4092 0.8686; 0.6635 0.3882 0.6455; 0.6427 0.3886 0.3738; 0.6378 0.3970 0.1155; 0.6844 0.1585 0.8177; 0.5678 0.1720 0.5647; 0.6950 0.1411 0.3361; 0.5692 0.1499 0.0419; 0.2878 0.8992 0.8943; 0.4107 0.8628 0.6596; 0.3683 0.8437 0.3899; 0.3846 0.8537 0.1234; 0.4461 0.6398 0.8269; 0.3335 0.6220 0.5739; 0.4243 0.6002 0.2858; 0.3153 0.5894 0.0444; 0.3848 0.3591 0.8797; 0.3838 0.3486 0.6283; 0.3547 0.3759 0.3773; 0.3726 0.3741 0.1185; 0.4348 0.0931 0.8148; 0.3296 0.0895 0.5591; 0.4392 0.0557 0.3221; 0.3253 0.1012 0.0854; 0.1399 0.8947 0.6343; 0.1188 0.8958 0.3807; 0.1409 0.8774 0.1387; 0.0976 0.6979 0.8592; 0.0835 0.6389 0.5996; 0.1716 0.6551 0.3446; 0.0725 0.6427 0.1022; 0.1002 0.3920 0.8834; 0.1287 0.3845 0.6190; 0.1181 0.3929 0.3743; 0.1319 0.3986 0.1279; 0.1805 0.1581 0.8348; 0.0875 0.1513 0.5820; 0.1939 0.1584 0.3269; 0.0811 0.1701 0.0843"}}, "notes_on_the_results": {"doubts": ["In every method the tetragonal cell has distorted with the cell's own period, and only 41 to 46% of the Hf and Zr that could have eight bonds keep them. That can halve its permittivity.", "In HSE06 the monoclinic cell lies 25% of the way from the pure phase to the tetragonal phase, so its permittivity can be far from an undistorted one's.", "Of two searches for the stress-free monoclinic phase, before any neutral vacancy was added, the less distorted cell was kept, which lay 19% of the way to another phase or variant. The other, at 26%, was 3 meV per formula unit lower in r²SCAN+rVV10."]}, "run_times": ["one phase's search with PET-MAD, and its r²SCAN+rVV10 relaxations in our DFT code, 6 runs (94 atoms): 1,325 to 5,208 s each on 8 vCPUs (AMD EPYC, Intel Xeon).", "r²SCAN+rVV10 relaxations and responses to fields and strains, for 3 phases, in our DFT code (94 atoms): 3,685 s on 16 vCPUs (AMD EPYC).", "the phases relaxed again in r²SCAN, in our DFT code, with steps from PET-MAD (94 atoms): 620 s on 8 vCPUs (Intel Xeon).", "r²SCAN relaxations and responses to fields and strains, for 3 phases, in our DFT code (94 atoms): 1,711 s on 16 vCPUs (AMD EPYC 9R45).", "the phases relaxed again in PBEsol, in our DFT code, with steps from PET-MAD (94 atoms): 169 s on 8 vCPUs (Intel Xeon).", "PBEsol relaxations and responses to fields and strains, for 3 phases, in our DFT code (94 atoms): 4,700 s on 16 vCPUs (Intel Xeon).", "the phases relaxed again in LDA, in our DFT code, with steps from PET-MAD (94 atoms): 446 s on 8 vCPUs (Intel Xeon).", "LDA relaxations and responses to fields and strains, for 3 phases, in our DFT code (94 atoms): 2,100 s on 16 vCPUs (Intel Xeon).", "HSE06 relaxations and responses to fields and strains, for 3 phases, in our DFT code (94 atoms): 573 s on one H100."]}